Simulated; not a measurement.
{"formula": "MnFe", "space_group": "Pmma", "property": "plasma frequency and Fermi velocity", "method": {"name": "r²SCAN", "program": "The DFT code and BoltzTraP2 26.3.1", "known_error": "In our tests on 28 metals, its plasma frequencies missed the measured ones by 13% in the median and were mostly too high, most of all in the magnets Fe and FeSn, at 1.7 and 2.6 times the measured."}, "notes": ["BoltzTraP2 interpolated the bands from 5825 irreducible k-points. The sums over the Fermi surface are at 300 K, without spin–orbit coupling. The plasma frequency is Drude's, unscreened. All electrons are taken to have one mean free path λ, which isn't calculated. Correlations that make electrons heavier are left out.", "These are the figures of the magnetic order that is given, and can change much with that order.", "The remaining notes are on the crystal's structure and ground state.", "r²SCAN puts the magnetic metals Cr, Fe and Co too low in energy beside many of their compounds, so one that has been made can seem unstable, most of all where that element is among its competing phases.", "r²SCAN can give a metal moments that are too large, or that the real one lacks, and can choose the wrong order.", "r²SCAN's large moments on Mn made several metals' volumes over 5% too large in our tests."], "caution": "The crystal's structure or ground state is in some doubt; see the notes after the results.", "structure": {"cell": {"a": 4.283, "b": 2.666, "c": 4.68}, "sites": [["Mn", "2e", 0.25, 0, 0.1474], ["Fe", "2f", 0.25, 0.5, 0.6319]], "relaxed_in": "r²SCAN", "starting_structure": "a calculated one from the Open Quantum Materials Database"}, "values": {"plasma_frequency_eV": 2.17, "rms_fermi_velocity_1e5_m_per_s": 2.1, "resistivity_times_mean_free_path_1e-16_ohm_m2": 25.7, "lowest_plasma_frequency_eV": 1.76, "highest_plasma_frequency_eV": 2.41, "resistivity_times_mean_free_path_along_best_axis_1e-16_ohm_m2": 21.5, "resistivity_times_mean_free_path_along_worst_axis_1e-16_ohm_m2": 36.8}, "ground_state": {"method": "r²SCAN", "program": "dft", "energy_above_hull_meV_per_atom": 138, "magnetic_order": "antiferromagnetic"}, "notes_on_the_results": {"notes": ["The plasma frequency is 2.41 eV along b, 2.28 along a and 1.76 along c, with a root mean square of 2.17.", "The resistivity times λ is 21.5 × 10⁻¹⁶ Ω m² along b, 23.3 along a and 36.8 along c, with a harmonic mean of 25.7.", "The remaining notes are on the crystal's structure and ground state.", "Another structure of this formula, one from the Materials Project in space group P4/mmm, lies 23 meV per atom below the crystal.", "Against the structure on which the magnetic orders were first compared, the lowest one's relaxation strains the crystal by up to 2.9% and shifts atoms by up to 0.12 Å."]}, "run_times": {"this_property": ["r²SCAN single point with band energies, 21 runs (8 atoms, 832 k-points, spin-polarised): from 12 s (bands at 320 k-points) to 30 s (bands at 647 k-points) on 16 vCPUs (AMD EPYC), summing to 6.9 min.", "BoltzTraP2, band interpolation and Boltzmann transport, 4 runs (8 atoms, 12 bands): from 7 s (324 irreducible k-points) to 37 s (2,159 irreducible k-points) on 4 vCPUs (AMD EPYC), summing to 62 s.", "BoltzTraP2, band interpolation and Boltzmann transport (8 atoms, 12 bands, 5,825 irreducible k-points): 2.2 min on 32 vCPUs (AMD EPYC).", "Together these used 3.1 vCPU-hours."]}}